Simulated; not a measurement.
{"formula": "Zr8NS2", "space_group": "C2/m", "property": "optical response and colour of a metal", "method": {"name": "r²SCAN", "program": "dft", "known_error": "In our tests on 21 metals, its reflectance near 633 nm missed the measured one by 4 percentage points in the median, but by 19 to 28 in copper, TiN and AuAl₂, and in an earlier test by 38 in VN."}, "notes": ["The spectrum is that of independent particles, without local fields or spin–orbit coupling. The free electrons' damping isn't calculated, but taken as 0.1 eV. The transitions between bands are smeared by 0.1 eV, and their lifetimes, which would smooth peaks and dips, are left out.", "A reflectance is a flat surface's at normal incidence, and the colour is that of its mirror reflection in daylight. They and ε are means over polarisations. The film is free-standing and has that mean ε, and the sunlight is AM1.5G. The sphere is far smaller than the wavelength, and a value for a range is a mean over photon energy.", "The lowest plasmon is taken as the first energy at which ε₁ rises through zero with an ε₂ under 2, or under 5 if that zero is sharp. The strongest peak of energy loss can lie far higher. Over 8 eV ε₁ often grazes zero, so the plasmon can be many eV wide, and another zero could have counted. Its energy hasn't been tested against measurement."], "structure": {"cell": {"a": 15.055, "b": 3.33, "c": 8.396, "beta": 99.21}, "sites": [["Zr", "4i", 0.0918, 0, 0.5443], ["Zr", "4i", 0.1543, 0, 0.0151], ["Zr", "4i", 0.2865, 0, 0.6745], ["Zr", "4i", 0.4883, 0, 0.8125], ["N", "2a", 0, 0, 0], ["S", "4i", 0.33, 0, 0.2219]], "relaxed_in": "r²SCAN", "starting_structure": "a calculated one from the Alexandria database"}, "values": {"unscreened_plasma_energy_of_free_electrons_eV": 2.91, "least_unscreened_plasma_energy_over_polarisations_eV": 2.5, "polarisation_of_plasmon_and_onset": "in the direction in which the crystal conducts best", "lowest_plasmon_eV": 18.39, "interband_onset_eV": null, "reflectance_percent": {"450 nm": 52, "550 nm": 55, "633 nm": 55, "650 nm": 55}, "permittivity_at_633_nm": {"ε1": 0.72, "ε2": 23}, "interband_ε2": {"0.5 eV": 77, "0.75 eV": 49, "1 eV": 34, "1.25 eV": 32, "1.5 eV": 27, "2 eV": 22, "3 eV": 15, "5 eV": 8.0}, "colour_CIELAB": {"L*": 79, "a*": -1, "b*": 2, "C*": 3}, "sunlight_absorbed_by_an_opaque_piece_percent": 42, "daylight_through_a_10_nm_film_percent": 21, "width_of_hyperbolic_range_eV": 0.0, "absorption_of_a_small_sphere_in_water_um2_per_um3": {"400 to 700 nm": 14, "700 to 1350 nm": 5.0}, "mean_interband_ε2_from_800_to_2500_nm": 41}, "ground_state": {"method": "r²SCAN", "program": "dft", "energy_above_hull_meV_per_atom": 67, "magnetic_order": "none"}, "notes_on_the_results": {"notes": ["The free electrons' plasma energy is 2.91 eV (3.1 at 4° from a, 3.1 along b and 2.5 nearly perpendicular to the ab plane). The plasmon is given for light polarised in the direction in which the crystal conducts best. That polarisation's ε₁ first rises through zero at 0.48 eV, but with an ε₂ of 89 that is too damped to count as a plasmon. The lowest zero that is sharp, or has little loss, is the plasmon at 18.39 eV.", "For light polarised in the direction in which the crystal conducts best, the ε₂ of the transitions between bands is already over 1 at 0.3 eV, the lowest energy that is looked at, so no onset is given. A clear window, in which it stays under 1 just above the plasmon, is looked for only where the plasmon lies under 5 eV.", "At 633 nm, by axis, ε is −4.2 + 26i at 41° from a, 2.1 + 19i along b and 4.2 + 22i at 32° from c. Depending on the polarisation, the reflectance runs from 51 to 61%, a contrast of 9 points by the unrounded values.", "The absorption of a small sphere of it in water has no strong, clear peak between 0.5 and 5 eV, but rises to 62 μm² per μm³ by 5 eV. The sphere's plasmon needs ε₁ near −3.5 and a small ε₂.", "From 0.96 eV to 2.33 eV, ε₁ is negative for one polarisation and positive for another, and that is the widest of several such stretches. But to count as hyperbolic it has to be larger in size than ε₂ in both, and no such range is 0.05 eV wide. Within that stretch it comes nearest at 2.00 eV, where ε is −4.2 + 25i at 42° from a and 4.2 + 23i at 33° from c."]}, "run_times": {"this_property": ["r²SCAN single point with independent-particle optics (11 atoms, 360 k-points, 180-point k-mesh for the optics, 159 bands, k·p interpolation between the k-points): 49 s on 16 vCPUs (Intel Xeon)."]}}